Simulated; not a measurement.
{"formula": "Pd12ZnAl3", "space_group": "P4/mmm", "property": "plasma frequency and Fermi velocity", "method": {"name": "r²SCAN", "program": "The DFT code and BoltzTraP2 26.3.1", "known_error": "In our tests on 28 metals, its plasma frequencies missed the measured ones by 13% in the median and were mostly too high, most of all in the magnets Fe and FeSn, at 1.7 and 2.6 times the measured."}, "caution": "Some of these results are doubtful; see the notes after them.", "values": {"plasma_frequency_eV": null, "rms_fermi_velocity_1e5_m_per_s": null, "resistivity_times_mean_free_path_1e-16_ohm_m2": null}, "structure": {"cell": {"a": 3.873, "c": 15.483}, "sites": [["Pd", "1a", 0, 0, 0], ["Pd", "1b", 0, 0, 0.5], ["Pd", "2g", 0, 0, 0.2509], ["Pd", "4i", 0, 0.5, 0.1264], ["Pd", "4i", 0, 0.5, 0.3751], ["Zn", "1c", 0.5, 0.5, 0], ["Al", "1d", 0.5, 0.5, 0.5], ["Al", "2h", 0.5, 0.5, 0.2486]], "relaxed_in": "r²SCAN", "starting_structure": "a calculated one from the Alexandria database"}, "ground_state": {"method": "r²SCAN", "program": "dft", "energy_above_hull_meV_per_atom": 54, "magnetic_order": "none"}, "notes_on_the_results": {"notes": ["The sums over the Fermi surface are at 300 K, without spin–orbit coupling. The plasma frequency is Drude's, unscreened. All electrons are taken to have one mean free path λ, which isn't calculated. Correlations that make electrons heavier are left out. The figures below failed a check, so they are only a guide, and aren't given as values.", "The plasma frequency is 5.18 eV in the ab plane and 4.33 along c, with a root mean square of 4.91. The root-mean-square velocity is 4.11 × 10⁵ m/s. On their own k-mesh, these sums have 0.79 states per eV and atom at the Fermi level.", "The resistivity times λ is 9.30 × 10⁻¹⁶ Ω m² in the ab plane and 12.0 along c, with a harmonic mean of 10.1.", "These figures fail our check of the slopes at some points, where the interpolated ones are about 6% too shallow."]}, "run_times": {"this_property": ["r²SCAN single point with band energies, 36 runs (16 atoms, 196 k-points): from 10 s (bands at 98 k-points) to 88 s (bands at 623 k-points) on 16 vCPUs, summing to 23 min.", "BoltzTraP2, band interpolation and Boltzmann transport, 5 runs (16 atoms): from 6 s (14 bands, 44 irreducible k-points) to 27 s (14 bands, 1,467 irreducible k-points) on 4 vCPUs (AMD EPYC), summing to 62 s.", "BoltzTraP2, band interpolation and Boltzmann transport, 2 runs (16 atoms, 14 bands): 83 s (3,900 irreducible k-points) and 10 min (10,584 irreducible k-points) on 32 vCPUs (AMD EPYC).", "Together these used 12 vCPU-hours."]}}